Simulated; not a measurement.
{"formula": "Co2ZrGe4O12", "space_group": "P4/nbm", "property": "relaxed structure and formation energy", "method": {"name": "r²SCAN+U (U = 2.3 eV on Co)", "program": "dft", "known_error": "On oxides and halides with a U in our tests, it missed measured formation enthalpies by 0.03 eV per atom and volumes by 1% on average. Its competing phases and elements may have used any of our builds. Put on one zero, their energies agreed within 0.13 meV per atom in nine of ten, but about one magnetic run in fifty ended in another state."}, "notes": ["A learned potential took the relaxation's first steps, and DFT finished it. No distortion of lower symmetry was looked for, except any that an order of spins or orbitals brings, so the crystal may be unstable against one.", "The hull is built from a list of measured and predicted phases of these elements, in the same method. Most of those were relaxed by a learned potential and then loosely by DFT, which in a few left the potential's cell as it was.", "The energies of the metals with a U, and of O₂, F₂ and Cl₂, each have a shift that is fitted to measured formation enthalpies.", "A label such as O1 counts that element's sites, in the structure's order.", "Our list of phases has no other structure of this formula, so none was compared.", "In our tests on oxides, the gap in r²SCAN with a U missed measured ones by 0.5 eV on average, and was about as often too wide as too narrow.", "r²SCAN+U can choose the wrong magnetic order, or give one to a crystal that really has none."], "caution": "Some of these results are doubtful; see the notes after them.", "values": {"formation_energy_eV_per_atom": -2.107, "energy_above_hull_meV_per_atom": 0, "band_gap_eV": 3.14, "gap_is_direct": true, "least_direct_gap_eV": 3.14, "density_g_per_cm3": 5.22, "volume_Å3_per_atom": 11.57, "magnetic_order": "antiferromagnetic", "kind_of_order_is_decided_in_this_method": true, "net_moment_μB_per_formula_unit": 0.0, "dimensions_of_bonding": 3, "is_polar": false, "nearest_neighbours_Å": {"Ge–O": 1.74, "Co–O": 2.06, "Zr–O": 2.2}, "neighbours": {"Co": "6 O (4 at 2.06 and 2 at 2.32 Å) [CoO₆ octahedron, uneven bonds, angles 78 to 102°]", "Zr": "8 O at 2.20 Å [ZrO₈ square antiprism]", "Ge": "4 O (2 at 1.74 and 2 at 1.79 Å) [GeO₄ tetrahedron, angles 105 to 121°]", "O1": "2 Ge at 1.79 Å (124° apart) and 1 Co at 2.32 Å", "O2": "1 Ge at 1.74 Å, 1 Co at 2.06 Å and 1 Zr at 2.20 Å"}, "shortest_distances_of_other_pairs_Å": {"Ge–Ge": 3.16, "Co–Zr": 3.39, "Co–Ge": 3.39, "Zr–Ge": 3.5}, "lowest_mixture_of_other_formulas": [{"formula": "Co2GeO4", "space_group": "Fd-3m", "share_of_atoms": 0.368, "formation_energy_eV_per_atom": -1.586, "structure_is_from": "the Materials Project"}, {"formula": "GeO2", "space_group": "P4_2/mnm", "share_of_atoms": 0.316, "formation_energy_eV_per_atom": -1.917, "structure_is_from": "the Materials Project"}, {"formula": "ZrGeO4", "space_group": "I4_1/a", "share_of_atoms": 0.316, "formation_energy_eV_per_atom": -2.899, "structure_is_from": "the Materials Project"}], "energy_above_that_mixture_meV_per_atom": -2}, "structure": {"origin_choice": 2, "cell": {"a": 9.583, "c": 4.789}, "sites": [["Co", "4e", 0, 0, 0], ["Zr", "2a", 0.25, 0.25, 0], ["Ge", "8l", 0.5169, 0.25, 0.5], ["O", "8m", 0.1272, 0.8728, 0.3254], ["O", "16n", 0.0728, 0.1639, 0.2365]], "relaxed_in": "r²SCAN+U (U = 2.3 eV on Co)", "before_relaxation": {"source": "a calculated one from the Open Quantum Materials Database", "space_group": "P4/nbm", "origin_choice": 2, "cell": {"a": 9.553, "c": 4.778}, "sites": [["Co", "4e", 0, 0, 0], ["Zr", "2a", 0.25, 0.25, 0], ["Ge", "8l", 0.5178, 0.25, 0.5], ["O", "8m", 0.1301, 0.8699, 0.3151], ["O", "16n", 0.0728, 0.161, 0.2371]]}}, "notes_on_the_results": {"notes": ["Through its 6 O, Co shares edges with 2 Zr, and corners with 8 Ge. Through its 8 O, Zr shares edges with 4 Co, and corners with 8 Ge. Through its 4 O, Ge shares corners with 4 Co, 2 Zr and 2 Ge (Ge–O–Ge 124°).", "The formation energy is relative to Co's fitted energy, ω-Zr (not its usual form), diamond Ge and O₂'s fitted energy.", "Occupations of the d shells' natural orbitals, out of 1 for each spin, with U = 2.3 eV on Co: Co, majority 1.00 × 3, 0.99 × 2 and minority 1.00, 0.99, 0.13, 0.08, 0.03.", "The electrons with a U may settle in several states, and this is the lowest that a search found in this cell.", "The band gap is direct, at Γ."]}, "run_times": {"relaxation_and_ground_state": ["The learned potential PET-OMat, first guess at the structure, which DFT may not use (38 atoms): 9 s on 4 vCPUs (AMD EPYC).", "r²SCAN+U single point, 8 runs (38 atoms): from 20 s (24 k-points, light settings) to 56 s (24 k-points, spin-polarised) on 4 vCPUs (AMD EPYC), summing to 5.1 min.", "r²SCAN+U single point, 19 runs (spin-polarised): from 12 s (38 atoms, 54 k-points, light settings) to 59 s (76 atoms, 24 k-points, light settings) on 16 vCPUs (AMD EPYC), summing to 10 min.", "r²SCAN+U search for the lowest filling of the orbitals, 2 runs (38 atoms, 8 k-points, spin-polarised, light settings): 43 s to 20 min each on 4 vCPUs (AMD EPYC).", "r²SCAN+U relaxation (38 atoms, 24 k-points, spin-polarised, 5 steps): 30 s on 16 vCPUs (AMD EPYC).", "r²SCAN+U single point with band energies, 2 runs (38 atoms, 80 k-points, spin-polarised): 32 s (bands at 4 k-points) and 49 s (bands at 50 k-points) on 16 vCPUs (AMD EPYC).", "Together these used 5.0 vCPU-hours."]}}